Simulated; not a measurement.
{"formula": "La4RhPtTe2", "space_group": "P2/m", "property": "orbital make-up of the electronic states", "method": {"name": "r²SCAN+rVV10, with Löwdin's projections of the states", "program": "our DFT code", "known_error": "In our tests on 61 crystals, our DFT code and VASP agreed within 0.05 eV on a centre and 1 point on a share nine times in ten, but another choice of orbitals often changes a share by 10 to 60% of itself, and typically moves a centre by 0.1 eV, or by 0.3 for an early metal's d and 0.7 for a metal's p."}, "notes": ["Our DFT code projects the states on free atoms' orbitals, made orthogonal by Löwdin's method, and our own script averages over energy, so counts and shares are approximate.", "A shell's centre is the mean energy of the middle 80% of its filled states, over all its element's atoms, and its marks are the means around their 10% and 90% points. Its count includes its share of the bonds, so a formally empty shell has one too.", "Energies are from the Fermi level, and states are counted down to −12 eV, or −17 for La 5d, Te 5s and Te 5p. A shell may have gaps between its marks, so its centre is a mean and needn't be a level. Weight in a distant band can pull a mark far out, and the centre too.", "Densities of states are of both spins, and are converged to about 5%, except beside narrow peaks and in dips. Those at the Fermi level are averaged over about 0.1 eV, so beside a steep edge they take in its tail.", "The rest of the states lies in shells that aren't named, such as most elements' outer s, or in no orbital, as between the atoms. Most metals' empty p shells aren't projected on, so their neighbours' counts and shares take in part of that weight.", "The d shell of La is wide enough to take in part of the neighbours' states, so its weight in the filled states and at the Fermi level can be too high.", "The f shell of La is empty in the free atom, so its count is mixed in from other states, and its weight in the filled states and at the Fermi level depends much on the projection.", "These states are calculated without spin–orbit coupling, which would split Pt 5d and Te 5p."], "caution": "The crystal's structure or ground state is in some doubt; see the notes after the results.", "structure": {"cell": {"a": 7.417, "b": 4.27, "c": 8.036, "beta": 107.65}, "sites": [["La", "2m", 0.257, 0, 0.7868], ["La", "2n", 0.233, 0.5, 0.2115], ["Rh", "1a", 0, 0, 0], ["Pt", "1e", 0.5, 0.5, 0], ["Te", "1f", 0, 0.5, 0.5], ["Te", "1g", 0.5, 0, 0.5]], "relaxed_in": "r²SCAN+rVV10", "starting_structure": "a calculated one from the Alexandria database"}, "values": {"filled_shells": {"La 5d": {"electrons_per_atom": 2.0, "centre_eV": -2.56, "lower_mark_eV": -5.3, "upper_mark_eV": -0.2}, "La 4f": {"electrons_per_atom": 0.2, "centre_eV": -2.24, "lower_mark_eV": -3.7, "upper_mark_eV": -0.2}, "Rh 4d": {"electrons_per_atom": 8.4, "centre_eV": -2.39, "lower_mark_eV": -3.0, "upper_mark_eV": -2.0}, "Pt 5d": {"electrons_per_atom": 8.9, "centre_eV": -3.67, "lower_mark_eV": -4.1, "upper_mark_eV": -3.0}, "Te 5s": {"electrons_per_atom": 1.6, "centre_eV": -11.41, "lower_mark_eV": -11.6, "upper_mark_eV": -11.0}, "Te 5p": {"electrons_per_atom": 4.4, "centre_eV": -3.08, "lower_mark_eV": -4.2, "upper_mark_eV": -1.8}}, "states_at_the_fermi_level_per_eV_per_atom": 0.75, "mean_states_per_eV_per_atom_in_ranges_from_the_fermi_level": {"−1.5 to 0 eV": 0.3, "−0.3 to 0 eV": 0.73, "0 to 0.3 eV": 0.49, "0 to 1.5 eV": 0.8}, "shares_at_the_fermi_level_percent": {"La 5d": 63, "Te 5p": 7, "La 4f": 6, "Rh 4d": 2, "Pt 5d": 1, "the rest": 20}, "states_at_the_fermi_level_per_eV_per_atom_of_its_element": {"La 5d": 0.94, "La 4f": 0.098, "Rh 4d": 0.12, "Pt 5d": 0.062, "Te 5s": 0.012, "Te 5p": 0.22}}, "ground_state": {"method": "r²SCAN+rVV10", "program": "our DFT code", "energy_above_hull_meV_per_atom": 46, "magnetic_order": "none"}, "notes_on_the_results": {"notes": ["Within 1.5 eV of the Fermi level the density of states, per eV and atom and averaged over about 0.1 eV, is highest (1.57) at +1.10 eV. It stays above half of that from +0.88 to +1.28 eV. Within 1.5 eV of the Fermi level it is lowest (0.016) at −1.15 eV.", "The remaining notes are on the crystal's structure and ground state.", "Spin–orbit coupling takes the ground state's density of states at the Fermi level from 0.75 to 0.59 per eV per atom. So large a change may come from a sharp peak, and is then unreliable."]}, "run_times": {"this_property": ["Our DFT code, r²SCAN+rVV10 single point with density of states (8 atoms, 200 k-points, 1,350-point k-mesh for the density of states): 42 s on 16 vCPUs (AMD EPYC)."]}}